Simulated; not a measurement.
{"material": "amorphous SiO₂/largely crystalline HfO₂ with an oxide layer of 50% Ag and 50% Sr, at 10.9×10¹⁴ cations/cm²", "family": "thinner and thicker dipole layers between amorphous silica and largely crystalline hafnia", "design": {"dopant": "Ag", "codopant": "Sr", "share": 50, "cations": 12}, "added_cations_1e14_per_cm2": {"Ag": 5.44, "Sr": 5.44}, "method": "Learned potentials made this structure. NEP89 quenched the two films, and PET-MAD relaxed them, and then, with every mass set to 25 u, melted the middle of the stack at 5000 K, held it at 3200 K for 4.5 ps, cooled it to 1400 K in 9 ps and then to 100 K, and relaxed it. r²SCAN at 500 eV (PAW, Γ point, dipole correction) then relaxed it for up to 12 steps, towards 0.12 eV/Å. Atoms tagged 0 stayed where the potentials put them, and those tagged 2 moved as one body. The undoped stacks' and crystalline oxides' values were calculated beforehand in the DFT code, with the same PAW files. A threshold shift is the vacuum step of a blank, which is the same stack with a layer of HfO₂, less this stack's. The blank's layer has as many cations as this one. What HSE06 adds to the blank is taken from a blank with eight. No cell was tested for whether bonds still join the silica to the hafnia.", "check_against_measurements": "At this dose the method failed its check. With La, Al and Y, mean shifts from the blank were 0.37 V off, where predicting no shift gives 0.29, though the three came out in the measured order. From the stack with no layer, which wasn't the check's zero, they were 0.20 V off. The measured values were interpolated or scaled from other doses, and the other elements and quantities are unchecked at this one. No measured shift was compared for Ag. Measured with Sr alone, in other stacks: the most negative of five caps of unknown dose (Kirsch et al., Applied Physics Letters, 2008), whose shifts were 0.25 to 0.6 V in size (Sivasubramani et al., VLSI Symposium 2007).", "limits": "There is no silicon channel, gate metal or fixed charge, and the layer was put at the interface by hand. The potentials have no explicit long-range electrostatics. PET-MAD's energies favour large dipoles more than r²SCAN's do, so it probably exaggerates differences between layers. The slab's free faces can set its gap. The melt's height is fixed by an assumed volume for each oxide, which the added thickness mostly repeats.", "note": "This is one small glass. Its step scatters from glass to glass by 0.6 to 1.2 V, depending on the layer, so only the mean of many is a prediction. A state's shares are as the DFT code divides it among the atoms, and another division would give other shares.", "zero_of_the_shifts": "The blank only adds HfO₂ to HfO₂, which should shift nothing, yet its vacuum step lies 0.41 ± 0.05 V from that of the stack with no layer, for an unknown cause. So the zero of these shifts is unsure by about that much, and those from the blank were mostly more negative than the measured ones.", "threshold_shift_of_all_cells_V": {"mean": -1.502, "standard_error": 0.084, "cells": 121, "mean_from_the_stack_with_no_layer": -1.075}, "r2SCAN": {"vacuum_step_hafnia_less_silica_eV": 0.226, "slab_gap_eV": 2.077, "highest_filled_state_shares": {"O": 0.51, "Si": 0.0, "Hf": 0.03, "Ag": 0.45, "Sr": 0.01}, "lowest_empty_state_shares": {"O": 0.47, "Si": 0.06, "Hf": 0.02, "Ag": 0.41, "Sr": 0.04}, "threshold_shift_V": -0.926, "largest_force_left_eV_per_angstrom": 0.104, "dopants": {"Ag": {"effective_coordination_number": 2.93, "oxygen_bond_angstrom": 2.258, "share_of_its_oxygens_on_Si": 0.72, "share_of_its_oxygens_on_Hf": 0.39}, "Sr": {"effective_coordination_number": 5.01, "oxygen_bond_angstrom": 2.504, "share_of_its_oxygens_on_Si": 0.52, "share_of_its_oxygens_on_Hf": 0.48}}, "Si_O_Si_bridges": 42, "oxygens_on_one_Si": 12, "O_O_bonds": 0}, "structure_from_the_learned_potentials": {"cell_angstrom": [10.5, 10.5, 30.0], "elements": "O O O O O O Si Si O Si Si O Si Si O O O Si O O O O O Si O Si O O O O O O Si O O Si Si Si O Si O O O O Si O O O Si O O Si Si Si O Si O O O Si O Si O O O Si O O O Si O O O Hf O Hf O O Hf O O O O O Hf Hf O O O O O O Hf O Hf O O O O Hf O O O O O O Hf Hf Hf Hf O O Hf O O O Hf Hf O O O Hf O O O Hf Hf Hf O Hf O O O Hf Hf O O Hf O O O O O Hf Ag O O Sr Ag O Ag Sr Sr O O O Ag O Ag O Ag Sr O Sr Sr", "tags": "010010110101110000001111100001100101110110010101000011100010001111111111211221122212122212112112111122211112121122222122212122222121121112112111111111111111111111111", "positions_angstrom": [[6.141, 8.973, 7.387], [2.43, 3.654, 13.295], [9.391, 1.949, 9.147], [10.166, 5.298, 6.341], [0.779, 7.664, 9.942], [6.963, 2.756, 8.5], [8.35, 3.228, 9.304], [0.496, 10.46, 16.101], [1.742, 6.793, 5.569], [4.305, 8.512, 10.511], [8.683, 5.002, 6.947], [9.061, 0.648, 11.219], [9.221, 2.415, 14.951], [1.28, 9.614, 13.32], [5.403, 3.307, 6.542], [3.148, 7.397, 7.746], [1.824, 9.548, 8.07], [3.17, 6.574, 6.341], [3.683, 3.306, 8.52], [4.172, 9.455, 9.136], [5.367, 7.414, 10.093], [8.96, 1.732, 13.46], [6.622, 4.587, 12.803], [3.798, 3.461, 10.195], [3.026, 7.695, 11.064], [0.199, 6.823, 6.091], [8.494, 9.266, 6.663], [4.538, 7.1, 5.613], [6.724, 8.22, 5.092], [4.678, 2.37, 10.974], [1.369, 5.655, 11.839], [7.877, 6.436, 6.726], [0.592, 8.653, 8.657], [2.243, 3.491, 10.611], [10.077, 9.801, 9.14], [9.079, 0.442, 9.612], [1.494, 7.214, 11.323], [4.468, 9.421, 13.299], [7.638, 0.006, 8.901], [7.766, 4.934, 11.698], [5.348, 0.103, 14.005], [3.407, 5.007, 6.593], [8.854, 4.558, 8.52], [8.983, 5.711, 12.31], [5.357, 8.448, 6.03], [9.949, 1.254, 15.831], [4.016, 9.436, 6.372], [0.971, 8.188, 12.552], [8.147, 7.855, 5.881], [7.968, 3.675, 6.262], [6.979, 1.038, 6.554], [7.304, 10.127, 7.375], [6.537, 3.678, 16.176], [5.543, 5.824, 9.947], [4.654, 7.912, 13.798], [4.506, 4.257, 7.508], [0.11, 7.644, 7.493], [5.345, 5.358, 8.422], [1.927, 6.13, 15.283], [3.329, 9.028, 7.82], [9.567, 7.525, 5.113], [6.842, 2.643, 6.89], [8.087, 3.436, 10.896], [0.187, 2.971, 11.947], [4.798, 9.523, 11.666], [10.038, 1.513, 12.249], [4.393, 4.945, 10.692], [2.88, 9.914, 13.467], [7.053, 5.65, 10.408], [1.539, 3.94, 11.993], [0.738, 0.462, 12.569], [10.013, 3.776, 14.884], [10.287, 3.615, 24.906], [8.255, 6.774, 17.203], [10.205, 5.436, 21.151], [10.285, 10.305, 23.381], [5.036, 9.187, 23.094], [1.357, 3.091, 20.077], [4.948, 6.454, 20.812], [5.035, 6.465, 22.894], [5.036, 3.936, 23.084], [6.784, 3.616, 24.904], [3.261, 5.178, 21.274], [8.535, 9.19, 23.088], [5.034, 0.957, 20.733], [6.785, 5.054, 23.375], [10.288, 6.421, 24.846], [10.283, 1.172, 24.858], [6.852, 10.394, 21.257], [1.534, 9.186, 23.089], [1.324, 0.243, 19.167], [5.006, 4.99, 19.365], [1.535, 7.713, 24.478], [3.277, 0.052, 21.299], [3.076, 4.079, 19.436], [8.536, 3.94, 23.092], [10.288, 9.589, 17.23], [8.457, 10.496, 19.187], [10.245, 0.384, 21.172], [6.924, 9.098, 19.268], [5.043, 1.214, 22.897], [8.535, 6.468, 22.892], [3.282, 8.861, 24.908], [5.345, 10.333, 19.089], [3.443, 7.692, 20.545], [0.495, 9.508, 14.716], [6.839, 3.962, 19.533], [1.535, 2.466, 24.483], [8.628, 6.63, 20.735], [5.035, 7.714, 24.481], [3.453, 7.48, 17.222], [6.47, 2.395, 20.765], [10.288, 5.052, 23.375], [3.286, 6.419, 24.85], [1.54, 6.463, 22.892], [10.284, 8.863, 24.905], [3.285, 10.3, 23.38], [10.354, 9.342, 19.282], [6.785, 6.422, 24.849], [6.786, 8.864, 24.907], [8.536, 1.22, 22.897], [1.694, 1.296, 20.739], [1.537, 3.933, 23.088], [8.14, 5.472, 19.007], [3.287, 3.613, 24.905], [3.286, 5.051, 23.375], [8.535, 7.718, 24.477], [5.037, 2.468, 24.479], [3.288, 1.171, 24.849], [8.369, 1.279, 20.795], [1.532, 1.213, 22.9], [6.61, 7.68, 20.616], [8.746, 7.914, 18.992], [6.786, 10.306, 23.382], [1.867, 6.408, 17.263], [10.184, 6.19, 17.048], [6.882, 5.218, 21.268], [8.536, 2.467, 24.484], [1.678, 5.604, 19.25], [8.634, 2.823, 19.618], [6.79, 1.173, 24.857], [10.294, 8.031, 20.974], [2.719, 4.365, 17.446], [1.536, 6.91, 20.722], [7.051, 6.431, 14.047], [6.604, 8.064, 17.621], [6.394, 3.095, 17.696], [10.229, 6.316, 14.333], [5.186, 7.816, 15.977], [1.284, 7.986, 18.863], [5.53, 0.874, 9.674], [6.391, 2.237, 12.861], [3.181, 9.502, 18.329], [5.248, 3.471, 15.208], [7.191, 5.164, 16.31], [7.672, 2.587, 15.485], [7.135, 9.346, 14.802], [3.705, 2.2, 19.91], [7.862, 1.16, 17.427], [8.341, 7.668, 15.375], [1.31, 3.802, 15.984], [10.255, 4.229, 18.755], [2.0, 0.491, 16.279], [3.387, 1.76, 14.826], [3.895, 5.496, 14.118]]}, "structure_after_r2SCAN": {"cell_angstrom": [10.5, 10.5, 30.0], "elements": "O O O O O O Si Si O Si Si O Si Si O O O Si O O O O O Si O Si O O O O O O Si O O Si Si Si O Si O O O O Si O O O Si O O Si Si Si O Si O O O Si O Si O O O Si O O O Si O O O Hf O Hf O O Hf O O O O O Hf Hf O O O O O O Hf O Hf O O O O Hf O O O O O O Hf Hf Hf Hf O O Hf O O O Hf Hf O O O Hf O O O Hf Hf Hf O Hf O O O Hf Hf O O Hf O O O O O Hf Ag O O Sr Ag O Ag Sr Sr O O O Ag O Ag O Ag Sr O Sr Sr", "tags": "010010110101110000001111100001100101110110010101000011100010001111111111211221122212122212112112111122211112121122222122212122222121121112112111111111111111111111111", "positions_angstrom": [[6.141, 8.973, 7.387], [2.279, 3.622, 13.275], [9.391, 1.949, 9.147], [10.166, 5.298, 6.341], [0.725, 7.634, 9.909], [6.963, 2.756, 8.5], [8.348, 3.225, 9.304], [0.179, 10.423, 16.048], [1.742, 6.793, 5.569], [4.238, 8.521, 10.529], [8.683, 5.002, 6.947], [8.992, 0.622, 11.199], [8.979, 2.419, 14.889], [1.096, 9.605, 13.314], [5.403, 3.307, 6.542], [3.148, 7.397, 7.746], [1.824, 9.548, 8.07], [3.17, 6.574, 6.341], [3.683, 3.306, 8.52], [4.172, 9.455, 9.136], [5.304, 7.41, 10.146], [8.776, 1.765, 13.381], [6.607, 4.602, 12.766], [3.734, 3.461, 10.192], [2.936, 7.724, 11.035], [0.199, 6.823, 6.091], [8.494, 9.266, 6.663], [4.538, 7.1, 5.613], [6.724, 8.22, 5.092], [4.594, 2.351, 10.958], [1.327, 5.653, 11.8], [7.877, 6.436, 6.726], [0.592, 8.653, 8.657], [2.173, 3.494, 10.582], [10.077, 9.801, 9.14], [9.076, 0.44, 9.607], [1.415, 7.214, 11.31], [4.284, 9.42, 13.299], [7.638, 0.006, 8.901], [7.747, 4.928, 11.665], [5.122, 0.097, 14.054], [3.407, 5.007, 6.593], [8.854, 4.558, 8.52], [9.008, 5.693, 12.184], [5.357, 8.448, 6.03], [9.662, 1.233, 15.761], [4.016, 9.436, 6.372], [0.836, 8.202, 12.495], [8.147, 7.855, 5.881], [7.968, 3.675, 6.262], [6.979, 1.038, 6.554], [7.304, 10.127, 7.375], [6.266, 3.693, 16.054], [5.501, 5.823, 9.959], [4.462, 7.882, 13.701], [4.506, 4.257, 7.508], [0.11, 7.644, 7.493], [5.345, 5.358, 8.422], [1.638, 6.197, 15.219], [3.329, 9.028, 7.82], [9.567, 7.525, 5.113], [6.842, 2.643, 6.89], [8.039, 3.428, 10.872], [0.083, 2.966, 11.882], [4.662, 9.57, 11.676], [9.911, 1.533, 12.234], [4.341, 4.936, 10.674], [2.695, 9.885, 13.483], [7.018, 5.648, 10.384], [1.433, 3.933, 11.954], [0.607, 0.496, 12.606], [9.768, 3.781, 14.83], [9.884, 3.569, 24.783], [7.938, 6.774, 17.115], [9.809, 5.385, 21.017], [9.882, 10.259, 23.258], [4.633, 9.141, 22.97], [0.989, 3.06, 19.964], [4.551, 6.416, 20.695], [4.632, 6.419, 22.771], [4.633, 3.889, 22.961], [6.38, 3.57, 24.781], [2.875, 5.116, 21.148], [8.132, 9.144, 22.965], [4.642, 0.927, 20.61], [6.382, 5.008, 23.251], [9.885, 6.375, 24.723], [9.88, 1.126, 24.735], [6.453, 10.348, 21.128], [1.132, 9.139, 22.966], [0.923, 0.223, 19.054], [4.637, 4.945, 19.257], [1.132, 7.667, 24.355], [2.884, 0.02, 21.164], [2.716, 4.033, 19.32], [8.133, 3.894, 22.969], [9.922, 9.556, 17.144], [8.081, 10.465, 19.077], [9.852, 0.33, 21.052], [6.548, 9.076, 19.161], [4.64, 1.168, 22.774], [8.132, 6.422, 22.768], [2.879, 8.815, 24.785], [4.985, 10.323, 18.949], [3.042, 7.643, 20.467], [0.233, 9.467, 14.66], [6.469, 3.939, 19.434], [1.132, 2.42, 24.36], [8.246, 6.586, 20.626], [4.632, 7.668, 24.358], [3.154, 7.454, 17.241], [6.081, 2.355, 20.636], [9.885, 5.006, 23.252], [2.883, 6.373, 24.727], [1.137, 6.416, 22.769], [9.881, 8.816, 24.782], [2.882, 10.253, 23.257], [9.972, 9.312, 19.215], [6.382, 6.376, 24.726], [6.383, 8.817, 24.784], [8.134, 1.174, 22.774], [1.298, 1.265, 20.625], [1.134, 3.887, 22.965], [7.77, 5.438, 18.88], [2.884, 3.567, 24.782], [2.883, 5.005, 23.252], [8.132, 7.672, 24.353], [4.634, 2.422, 24.356], [2.885, 1.125, 24.726], [7.967, 1.243, 20.68], [1.128, 1.167, 22.777], [6.205, 7.626, 20.469], [8.38, 7.884, 18.914], [6.383, 10.26, 23.259], [1.547, 6.414, 17.205], [9.858, 6.202, 16.961], [6.502, 5.173, 21.146], [8.133, 2.421, 24.36], [1.3, 5.54, 19.126], [8.255, 2.783, 19.515], [6.387, 1.127, 24.734], [9.908, 7.986, 20.892], [2.467, 4.362, 17.314], [1.14, 6.845, 20.616], [6.737, 6.518, 13.931], [6.314, 8.114, 17.467], [6.096, 3.097, 17.557], [9.954, 6.386, 14.3], [4.824, 7.803, 15.918], [0.91, 7.953, 18.792], [5.568, 0.872, 9.75], [6.164, 2.292, 12.939], [2.805, 9.49, 18.297], [4.999, 3.454, 15.066], [6.876, 5.189, 16.166], [7.418, 2.616, 15.366], [6.874, 9.401, 14.906], [3.325, 2.143, 19.739], [7.431, 1.088, 17.285], [8.072, 7.673, 15.289], [1.046, 3.805, 15.902], [9.876, 4.168, 18.63], [1.689, 0.431, 16.248], [3.137, 1.735, 14.885], [3.615, 5.5, 14.17]]}, "run_times": ["melt and quench of 2 cells with the learned potential PET-MAD, 64 runs (165 atoms): 2,866 to 7,043 s each on 4 vCPUs (AMD EPYC, Intel Xeon).", "r²SCAN relaxation, 124 runs (165 atoms): 115 to 1,288 s each on 16 vCPUs (AMD EPYC, Intel Xeon).", "HSE06 single point, 4 runs (165 atoms): 513 to 999 s each on 16 vCPUs (AMD EPYC, Intel Xeon)."]}